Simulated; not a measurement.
{"material": "AlN/Al₀.₁₂₅Ga₀.₈₇₅N on GaN(0001)", "family": "junctions of wurtzite nitrides and oxides", "design": {"substrate": "GaN", "face": "0001", "first": "AlN", "second": "Al0.125Ga0.875N"}, "junction": "AlN/Al₀.₁₂₅Ga₀.₈₇₅N on GaN(0001)", "substrate": "GaN", "face": "0001", "method": "VASP. Each layer is strained to the substrate's lattice and relaxed in r²SCAN+rVV10. Its band edges are HSE06's, plus the shift that spin–orbit coupling gives the valence edge in r²SCAN. A superlattice of the two, relaxed in r²SCAN, lines them up. An alloy's conduction edge is the centre of its lowest unfolded valley.", "check_against_measurements": {"summary": "Against ten measured wurtzite junctions, all with GaN or ZnO as one side, changes in the barrier for holes were worse than predicting none. That comes from ScAlN on GaN, which missed a second-hand value (Jin et al., 2020, as quoted by Lonergan et al., 2026) by 0.79 eV. Our DFT code gives the same barrier within 0.01, and the cause is unchecked. Scandium was left out of these rules after that was seen. The other nine missed by 0.07 on average, where their measured barriers average only 0.11 and none is over 0.25, so they miss the bar too. Of four barriers for electrons, two came out at about half the measured value, and one at over twice it. Larger barriers are unchecked, and the gaps weren't scored.", "properties": {"barrier for electrons": {"bar": "missed, with only four measured junctions against the six needed, which were 0.18 eV off on barriers that average 0.33", "least_change_taken_as_resolved": "0.35 eV"}, "barrier for holes": {"bar": "missed, with an error in a change of 0.25 eV, or 0.09 without one junction with scandium, where predicting no change has 0.17 and the bar is half of that", "least_change_taken_as_resolved": "0.35 eV"}}, "failed": {"barrier for holes, counting one junction with scandium, which was then left out of the family": "an error in a change of 0.25 eV, against a bar of 0.09 and 0.17 for predicting no change"}}, "limits": "The atoms are at rest and the interfaces abrupt. Each layer is taken as coherent and uniform, whether or not it could be grown so. This method's gaps are mostly too small, by up to about 0.3 eV in cubic III–V compounds, 0.5 in cubic II–VI ones and 0.9 in ZnO, so it can close a narrow gap that is really open. On this polar face the layers' polarisation gives them fields. The barriers are the steps at the interfaces, without those. An alloy's small cell can split its top valence bands without any strain, which lifts its valence edge. The small cell also mixes the valleys, so the conduction edge can lie 0.3 eV above the cell's lowest level, and is then uncertain by about 0.1. The line-up is the mean over two cuts of the alloy's cell, of which the first is shown.", "definition": "A barrier is the step in energy that a carrier meets in passing from the first layer into the second, as the mean of the superlattice's two interfaces. For electrons it is the second layer's conduction edge less the first's, and for holes the first layer's valence edge less the second's.", "barriers_eV": {"HSE06": {"electrons": -1.216, "holes": -0.398}, "HSE06 with spin–orbit coupling": {"electrons": -1.216, "holes": -0.398}}, "alignment_as_calculated": "of type I, with both carriers in the second layer", "fields_along_0001_in_the_superlattices_layers_MV_per_cm": [5.8, -5.1], "first_layer": {"material": "AlN", "cell": "four atoms", "unstrained_a_by_Vegards_law_A": 3.102, "mean_strain_in_plane_percent": 2.58, "strain_along_growth_axis_percent": -1.56, "mean_tensile_stress_in_plane_GPa": 11.5, "mean_bond_lengths_A": {"Al–N": 1.913}, "band_gap_eV": {"HSE06": 5.08, "HSE06 with spin–orbit coupling": 5.08}, "HSE06_valleys_above_conduction_edge_eV": {"Γ": [0.0], "U": [1.04, 1.04, 1.04], "K": [1.26], "M": [1.55, 1.55, 1.55]}, "r2SCAN_splitting_of_top_two_valence_bands_eV": 0.531, "structure_before_relaxing": {"cell_A": [[3.182, 0.0, 0.0], [-1.591, 2.756, 0.0], [0.0, 0.0, 4.895]], "symbols": ["Al", "N", "Al", "N"], "positions_A": [[0.0, 1.837, 1.224], [0.0, 1.837, 3.059], [1.591, 0.919, 3.671], [1.591, 0.919, 0.612]]}, "structure_after_relaxing": {"cell_A": [[3.182, 0.0, 0.0], [-1.591, 2.756, 0.0], [0.0, 0.0, 4.892]], "symbols": ["Al", "N", "Al", "N"], "positions_A": [[0.0, 1.837, 1.189], [-0.0, 1.837, 3.092], [1.591, 0.919, 3.635], [1.591, 0.919, 0.646]]}}, "second_layer": {"material": "Al0.125Ga0.875N", "cell": "one special quasirandom structure of 32 atoms", "unstrained_a_by_Vegards_law_A": 3.172, "mean_strain_in_plane_percent": 0.32, "strain_along_growth_axis_percent": -0.09, "mean_tensile_stress_in_plane_GPa": 1.6, "mean_bond_lengths_A": {"Al–N": 1.899, "Ga–N": 1.949}, "band_gap_eV": {"HSE06": 3.467, "HSE06 with spin–orbit coupling": 3.466}, "HSE06_valleys_above_conduction_edge_eV": {"Γ": [0.0], "U": [2.03, 2.03, 2.03], "K": [2.87], "M": [2.89, 2.9, 2.89]}, "r2SCAN_splitting_of_top_two_valence_bands_by_strain_and_the_cells_low_symmetry_eV": 0.006, "structure_before_relaxing": {"cell_A": [[6.364, 0.0, 0.0], [-3.182, 5.511, 0.0], [0.0, 0.0, 10.291]], "symbols": ["Al", "N", "Ga", "N", "Ga", "N", "Ga", "N", "Ga", "N", "Al", "N", "Ga", "N", "Ga", "N", "Ga", "N", "Ga", "N", "Ga", "N", "Ga", "N", "Ga", "N", "Ga", "N", "Ga", "N", "Ga", "N"], "positions_A": [[0.0, 1.837, 1.286], [0.0, 1.837, 3.216], [1.591, 0.919, 3.859], [1.591, 0.919, 0.643], [0.0, 1.837, 6.432], [0.0, 1.837, 8.361], [1.591, 0.919, 9.004], [1.591, 0.919, 5.788], [-1.591, 4.593, 1.286], [-1.591, 4.593, 3.216], [0.0, 3.674, 3.859], [0.0, 3.674, 0.643], [-1.591, 4.593, 6.432], [-1.591, 4.593, 8.361], [0.0, 3.674, 9.004], [0.0, 3.674, 5.788], [3.182, 1.837, 1.286], [3.182, 1.837, 3.216], [4.773, 0.919, 3.859], [4.773, 0.919, 0.643], [3.182, 1.837, 6.432], [3.182, 1.837, 8.361], [4.773, 0.919, 9.004], [4.773, 0.919, 5.788], [1.591, 4.593, 1.286], [1.591, 4.593, 3.216], [3.182, 3.674, 3.859], [3.182, 3.674, 0.643], [1.591, 4.593, 6.432], [1.591, 4.593, 8.361], [3.182, 3.674, 9.004], [3.182, 3.674, 5.788]]}, "structure_after_relaxing": {"cell_A": [[6.364, 0.0, 0.0], [-3.182, 5.511, 0.0], [0.0, 0.0, 10.3]], "symbols": ["Al", "N", "Ga", "N", "Ga", "N", "Ga", "N", "Ga", "N", "Al", "N", "Ga", "N", "Ga", "N", "Ga", "N", "Ga", "N", "Ga", "N", "Ga", "N", "Ga", "N", "Ga", "N", "Ga", "N", "Ga", "N"], "positions_A": [[0.0, 1.84, 1.289], [-0.0, 1.879, 3.19], [1.584, 0.922, 3.846], [1.553, 0.937, 0.676], [0.0, 1.844, 6.422], [-0.0, 1.839, 8.37], [1.587, 0.919, 9.016], [1.589, 0.919, 5.796], [-1.587, 4.592, 1.289], [-1.556, 4.574, 3.244], [-0.0, 3.668, 3.84], [0.0, 3.633, 0.67], [-1.582, 4.589, 6.421], [-1.586, 4.593, 8.376], [-0.0, 3.671, 9.018], [-0.0, 3.671, 5.739], [3.182, 1.836, 1.28], [3.182, 1.838, 3.225], [4.78, 0.922, 3.846], [4.811, 0.937, 0.676], [3.182, 1.835, 6.431], [3.182, 1.834, 8.385], [4.777, 0.919, 9.016], [4.775, 0.919, 5.796], [1.587, 4.592, 1.289], [1.556, 4.574, 3.244], [3.182, 3.676, 3.855], [3.182, 3.677, 0.654], [1.582, 4.589, 6.421], [1.586, 4.593, 8.376], [3.182, 3.676, 9.005], [3.182, 3.674, 5.805]]}}, "superlattice_before_relaxing": {"cell_A": [[6.364, 0.0, 0.0], [-3.182, 5.511, 0.0], [0.0, 0.0, 30.128]], "symbols": ["Al", "N", "Al", "N", "Al", "N", "Al", "N", "Al", "N", "Al", "N", "Al", "N", "Al", "N", "Al", "N", "Al", "N", "Al", "N", "Al", "N", "Al", "N", "Al", "N", "Al", "N", "Al", "N", "Al", "N", "Al", "N", "Al", "N", "Al", "N", "Al", "N", "Al", "N", "Al", "N", "Al", "N", "Al", "N", "Ga", "N", "Ga", "N", "Ga", "N", "Ga", "N", "Al", "N", "Ga", "N", "Ga", "N", "Ga", "N", "Ga", "N", "Ga", "N", "Ga", "N", "Ga", "N", "Ga", "N", "Ga", "N", "Ga", "N", "Al", "N", "Ga", "N", "Ga", "N", "Al", "N", "Ga", "N", "Ga", "N", "Ga", "N", "Ga", "N"], "positions_A": [[0.0, 1.837, 1.189], [0.0, 1.837, 3.092], [1.591, 0.919, 3.635], [1.591, 0.919, 0.646], [0.0, 1.837, 6.081], [0.0, 1.837, 7.984], [1.591, 0.919, 8.528], [1.591, 0.919, 5.538], [0.0, 1.837, 10.974], [0.0, 1.837, 12.877], [1.591, 0.919, 13.42], [1.591, 0.919, 10.431], [-1.591, 4.593, 1.189], [-1.591, 4.593, 3.092], [0.0, 3.674, 3.635], [0.0, 3.674, 0.646], [-1.591, 4.593, 6.081], [-1.591, 4.593, 7.984], [0.0, 3.674, 8.528], [0.0, 3.674, 5.538], [-1.591, 4.593, 10.974], [-1.591, 4.593, 12.877], [0.0, 3.674, 13.42], [0.0, 3.674, 10.431], [3.182, 1.837, 1.189], [3.182, 1.837, 3.092], [4.773, 0.919, 3.635], [4.773, 0.919, 0.646], [3.182, 1.837, 6.081], [3.182, 1.837, 7.984], [4.773, 0.919, 8.528], [4.773, 0.919, 5.538], [3.182, 1.837, 10.974], [3.182, 1.837, 12.877], [4.773, 0.919, 13.42], [4.773, 0.919, 10.431], [1.591, 4.593, 1.189], [1.591, 4.593, 3.092], [3.182, 3.674, 3.635], [3.182, 3.674, 0.646], [1.591, 4.593, 6.081], [1.591, 4.593, 7.984], [3.182, 3.674, 8.528], [3.182, 3.674, 5.538], [1.591, 4.593, 10.974], [1.591, 4.593, 12.877], [3.182, 3.674, 13.42], [3.182, 3.674, 10.431], [0.0, 1.84, 15.966], [0.0, 1.879, 17.867], [1.584, 0.922, 18.523], [1.553, 0.937, 15.353], [0.0, 1.844, 21.1], [0.0, 1.839, 23.047], [1.587, 0.919, 23.693], [1.589, 0.919, 20.473], [-1.587, 4.592, 15.967], [-1.556, 4.574, 17.922], [0.0, 3.668, 18.517], [0.0, 3.633, 15.347], [-1.582, 4.589, 21.098], [-1.586, 4.593, 23.053], [0.0, 3.671, 23.695], [0.0, 3.671, 20.416], [3.182, 1.836, 15.957], [3.182, 1.838, 17.902], [4.78, 0.922, 18.523], [4.811, 0.937, 15.353], [3.182, 1.835, 21.108], [3.182, 1.834, 23.062], [4.777, 0.919, 23.693], [4.775, 0.919, 20.473], [1.587, 4.592, 15.967], [1.556, 4.574, 17.922], [3.182, 3.676, 18.532], [3.182, 3.677, 15.332], [1.582, 4.589, 21.098], [1.586, 4.593, 23.053], [3.182, 3.676, 23.682], [3.182, 3.674, 20.482], [0.0, 1.84, 26.267], [0.0, 1.879, 28.167], [1.584, 0.922, 28.823], [1.553, 0.937, 25.653], [-1.587, 4.592, 26.267], [-1.556, 4.574, 28.222], [0.0, 3.668, 28.818], [0.0, 3.633, 25.647], [3.182, 1.836, 26.257], [3.182, 1.838, 28.203], [4.78, 0.922, 28.823], [4.811, 0.937, 25.653], [1.587, 4.592, 26.267], [1.556, 4.574, 28.222], [3.182, 3.676, 28.833], [3.182, 3.677, 25.632]]}, "superlattice_after_relaxing": {"cell_A": [[6.364, 0.0, 0.0], [-3.182, 5.511, 0.0], [0.0, 0.0, 30.128]], "symbols": ["Al", "N", "Al", "N", "Al", "N", "Al", "N", "Al", "N", "Al", "N", "Al", "N", "Al", "N", "Al", "N", "Al", "N", "Al", "N", "Al", "N", "Al", "N", "Al", "N", "Al", "N", "Al", "N", "Al", "N", "Al", "N", "Al", "N", "Al", "N", "Al", "N", "Al", "N", "Al", "N", "Al", "N", "Al", "N", "Ga", "N", "Ga", "N", "Ga", "N", "Ga", "N", "Al", "N", "Ga", "N", "Ga", "N", "Ga", "N", "Ga", "N", "Ga", "N", "Ga", "N", "Ga", "N", "Ga", "N", "Ga", "N", "Ga", "N", "Al", "N", "Ga", "N", "Ga", "N", "Al", "N", "Ga", "N", "Ga", "N", "Ga", "N", "Ga", "N"], "positions_A": [[-0.0, 1.843, 1.189], [-0.0, 1.841, 3.083], [1.591, 0.918, 3.641], [1.589, 0.921, 0.647], [-0.0, 1.837, 6.094], [-0.0, 1.837, 7.987], [1.591, 0.918, 8.545], [1.59, 0.918, 5.534], [-0.0, 1.837, 10.994], [-0.0, 1.836, 12.884], [1.587, 0.919, 13.451], [1.592, 0.918, 10.438], [-1.585, 4.59, 1.183], [-1.587, 4.592, 3.079], [0.0, 3.675, 3.645], [-0.0, 3.671, 0.592], [-1.592, 4.593, 6.094], [-1.592, 4.593, 7.987], [-0.0, 3.674, 8.545], [-0.0, 3.674, 5.537], [-1.59, 4.593, 10.998], [-1.589, 4.594, 12.891], [-0.0, 3.67, 13.447], [-0.0, 3.674, 10.437], [3.182, 1.837, 1.194], [3.182, 1.836, 3.086], [4.773, 0.918, 3.641], [4.775, 0.921, 0.647], [3.182, 1.838, 6.092], [3.182, 1.837, 7.986], [4.773, 0.918, 8.545], [4.774, 0.918, 5.534], [3.182, 1.835, 11.001], [3.182, 1.834, 12.895], [4.777, 0.919, 13.451], [4.772, 0.918, 10.438], [1.585, 4.59, 1.183], [1.587, 4.592, 3.079], [3.182, 3.675, 3.638], [3.182, 3.674, 0.655], [1.592, 4.593, 6.094], [1.592, 4.593, 7.987], [3.182, 3.674, 8.548], [3.182, 3.675, 5.533], [1.59, 4.593, 10.998], [1.589, 4.594, 12.891], [3.182, 3.675, 13.441], [3.182, 3.673, 10.442], [-0.0, 1.84, 15.957], [0.0, 1.878, 17.868], [1.584, 0.921, 18.509], [1.553, 0.937, 15.349], [0.0, 1.844, 21.085], [0.0, 1.84, 23.046], [1.586, 0.919, 23.68], [1.589, 0.919, 20.472], [-1.587, 4.591, 15.958], [-1.556, 4.573, 17.924], [-0.0, 3.667, 18.506], [-0.0, 3.632, 15.34], [-1.582, 4.59, 21.083], [-1.585, 4.593, 23.051], [0.0, 3.671, 23.683], [0.0, 3.67, 20.414], [3.182, 1.835, 15.95], [3.182, 1.837, 17.905], [4.78, 0.921, 18.509], [4.811, 0.937, 15.349], [3.182, 1.834, 21.093], [3.182, 1.833, 23.061], [4.778, 0.919, 23.68], [4.775, 0.919, 20.472], [1.587, 4.591, 15.958], [1.556, 4.573, 17.924], [3.182, 3.676, 18.519], [3.182, 3.676, 15.329], [1.582, 4.59, 21.083], [1.585, 4.593, 23.051], [3.182, 3.677, 23.666], [3.182, 3.674, 20.482], [0.0, 1.841, 26.253], [0.0, 1.881, 28.163], [1.584, 0.924, 28.808], [1.553, 0.938, 25.653], [-1.587, 4.592, 26.255], [-1.556, 4.574, 28.223], [-0.0, 3.669, 28.807], [0.0, 3.634, 25.648], [3.182, 1.837, 26.24], [3.182, 1.839, 28.197], [4.78, 0.924, 28.808], [4.811, 0.938, 25.653], [1.587, 4.592, 26.255], [1.556, 4.574, 28.223], [3.182, 3.677, 28.819], [3.182, 3.679, 25.629]]}, "run_times": ["r²SCAN+rVV10 relaxation of a strained layer in VASP, 2 runs (4 to 32 atoms): 103 to 1,412 s each on 16 vCPUs (AMD EPYC).", "r²SCAN and HSE06 levels of a strained layer in VASP, 2 runs (4 to 32 atoms): 64 to 2,691 s each on 16 vCPUs (Intel Xeon).", "r²SCAN levels of a strained layer, without and with spin–orbit coupling, in VASP, 2 runs (4 to 32 atoms): 24 to 847 s each on 16 vCPUs (Intel Xeon).", "r²SCAN relaxation of the superlattice in VASP, 2 runs (96 atoms): 1,085 to 1,251 s each on 60 vCPUs (AMD EPYC)."]}